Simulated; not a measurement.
{"film": "amorphous InGaZnO₄ (cooled at 3 K/ps)", "defect": "one added H", "method": "Plane-wave PAW DFT in VASP 6.6.1, with the potentials In_d, Ga_d_GW, Zn, O and H, at 450 eV, in a periodic amorphous cell of about 72 metal atoms, made self-consistent at the one k-point (¼, ¼, ¼). Each run begins with a rough one in PBEsol, which in a charged cell gives a BRMIX warning, as it starts from neutral atoms. Every run is a single point at a structure that r²SCAN relaxed in our DFT code, in a cell that a learned potential had quenched. A defect's structure is a minimum from a search about one site. It needn't be the lowest there, nor its charge the stable one. The cell has one defect for about 100 O, and a uniform background cancels any charge. Its O are matched to the perfect film's by the least movement, which also names any vacant site, and a distance from the defect is from the nearest of that site and its H. r²SCAN and LAK are meta-GGAs, and HSE06 is a screened hybrid. A quadrupole coupling, as NMR sees it, is C_Q = eQV_zz/h, where V_zz is the largest principal value in size of the electric field gradient at the nucleus, with the atoms at rest and no spin. η is that tensor's asymmetry, from 0 to 1, and near 1 the sign of C_Q means little. Q is 2.85783 for ²H, −25.58 for ¹⁷O, 772 for ¹¹⁵In, 107 for ⁷¹Ga and 122 for ⁶⁷Zn, in mb (Pyykkö, Mol. Phys. 116, 1328, 2018), the last good to 8%. The cores are frozen, so their polarisation is left out. The atoms described are any H, any hydroxyl's O, the nearest metal to any H on metal and, where electrons are trapped, the nearby metal or pair of metals whose spheres gain most s electrons in r²SCAN. Beside an H, those must also match the metals that hold the electrons in our DFT code. If that leaves no O or no metal, the most changed one is added, which is that within 4 Å whose 1s level the defect moves most, up or down. In, Ga and Zn count as bonded to O within 2.65, 2.35 and 2.5 Å, and to H within 2.45, 2.2 and 2.25, and H to O within 1.3.", "film's_making": "The film is modelled by 8 cubic, periodic and stoichiometric cells of 168 atoms, with no surface and no hydrogen of their own. A learned potential cooled each from a melt, at 3 K/ps from 1,900 to 700 K, at no pressure. r²SCAN relaxed the cells to zero pressure, though a cube keeps a shear stress of about 1 GPa, and aged them: it put a vacancy (neutral, and +2) or a proton at each O, or a hydride beside each metal atom, relaxed, undid that and relaxed again, and kept any form that was over 0.04 eV lower with no O–O or metal–metal bond. A wider search can still find lower ones. A sputtered or ALD film isn't made so, and its structure may differ.", "known_errors": "Against PySCF's r²SCAN with all electrons in 11 small molecules, the gradients at In, Ga and Zn were on average 10 to 12% too small with the usual potentials, and 2 to 4% with semicore ones, which free the next s and p shells. With either they were about 4% too small at O, and 3% too large at H. In four cells of amorphous InGaZnO₄, semicore potentials raised In's by 10%, Ga's by 9% and Zn's by 4%. No value here is corrected for that. In five defects' cells with the usual potentials, a cutoff of 600 eV or four k-points moved an element's in r²SCAN by under 1% on average. No larger cell was tried, and no second code has repeated a film.", "lab_check": "Against seven measured couplings of Zn, Ga and O in crystalline oxides and hydroxides, r²SCAN's median miss was 20%, which misses our bar of 15%, LAK's 20% and HSE06's 18%. r²SCAN's were 20 to 26% too small at three Ga, 43% at the one Zn, and up to 17% too large at three O. With semicore potentials, which we tried afterwards, its median miss was 18%. We found none at In or H, or in a film.", "series": "Quadrupole couplings: added H atoms in amorphous InGaZnO₄ (cooled at 3 K/ps)", "cell": {"name": "cell 2, site 154", "atoms_with_no_defect": "In24 Ga24 Zn24 O96", "side_Å": 12.95, "film's_density_g/cm³": 5.88}, "charge": "−1", "hydrogen_is": "a hydroxyl", "atoms_within_4_Å_of_the_defect_or_described_below,_by_their_numbers_in_this_cell,_xyz_in_Å": "H 168: 0.00 0.00 0.00; O 112: -0.67 -0.22 0.67; O 154: 1.28 0.28 -1.61; Ga 33: -0.74 1.29 1.85; O 141: 1.20 1.69 1.36; In 8: -0.38 -2.28 1.30; Ga 42: 1.02 -1.53 -1.96; O 93: 0.40 -2.67 -0.62; O 85: 2.59 -1.15 0.46; In 16: 2.75 0.93 -0.09; Ga 31: 0.47 1.36 -2.87; O 153: -1.33 1.15 -2.73; O 160: -2.67 1.52 1.09; O 147: 0.79 -1.56 2.87; In 4: -3.07 1.16 -1.28; O 105: -3.05 -0.97 -1.64; Ga 44: 2.47 -1.32 2.25; O 74: -0.28 -1.74 -3.23; O 165: -1.00 3.63 -0.35; O 151: -1.23 0.62 3.55; O 104: -2.33 -2.87 1.01", "about_this_form": ["A wider search in r²SCAN has since found a lower form at this site and charge.", "In r²SCAN this form's highest filled level lies over the conduction edge or within 0.3 eV of it, so in a larger cell the band may take its electrons.", "Its H is bonded as at charge +1, and metals nearby trap the two further electrons. Except in Ga-rich films with no In, such forms nearly always lie over their site's form at +1 in HSE06, even with the Fermi level at the conduction edge."], "nuclei": [{"nucleus": "²H of atom 168", "is": "a hydroxyl's H", "neighbours_(and_how_many_O_each_metal_has)": "nearest O at 0.971 and 2.08 Å; its O has Ga at 1.92 Å (5 O), In at 2.18 Å (5 O)", "C_Q_MHz": {"r²SCAN": 0.276, "LAK": 0.276, "HSE06": 0.278}, "η": {"r²SCAN": 0.09, "LAK": 0.09, "HSE06": 0.09}}, {"nucleus": "¹⁷O of atom 112", "is": "a hydroxyl's O", "neighbours_(and_how_many_O_each_metal_has)": "Ga at 1.92 Å (5 O), In at 2.18 Å (5 O); H at 0.971 Å", "from_the_defect_Å": 0.97, "in_the_perfect_film": "Ga at 1.85 Å (4 O), In at 2.05 Å (5 O), In at 2.13 Å (5 O)", "moved_from_there_Å": 0.26, "in_the_perfect_film_in_r²SCAN": {"C_Q_MHz": 5.97, "η": 0.1}, "C_Q_MHz": {"r²SCAN": 6.91, "LAK": 6.77, "HSE06": 7.03}, "η": {"r²SCAN": 0.83, "LAK": 0.94, "HSE06": 0.8}}, {"nucleus": "¹¹⁵In of atom 4", "is": "a metal with a share of the trapped electrons", "neighbours": "O at 2.16, 2.26 and 2.43 Å; nearest metal Zn at 2.92 Å", "from_the_defect_Å": 3.52, "in_the_perfect_film": "O at 2.05, 2.05, 2.13, 2.18 and 2.33 Å; nearest metal Zn at 3.06 Å", "moved_from_there_Å": 1.55, "s_electrons_gained_in_r²SCAN": 0.3, "in_the_perfect_film_in_r²SCAN": {"C_Q_MHz": -183, "η": 0.85}, "C_Q_MHz": {"r²SCAN": -289, "LAK": -299, "HSE06": -303}, "η": {"r²SCAN": 0.52, "LAK": 0.49, "HSE06": 0.53}}], "other_atoms_within_4_Å": {"columns": "the atom (and its neighbours), its distance from the defect in Å, C_Q in MHz in the perfect film in r²SCAN, the same here in r²SCAN, LAK and HSE06, and η here in r²SCAN", "rows": ["O 154 (InGa2) 2.08 4.67 4.73 4.38 4.98 0.47", "Ga 33 (5 O, was 4 O) 2.37 33.3 20.6 20.7 21.1 0.85", "O 141 (In3Ga, was In2Ga) 2.48 -3.81 -3.08 -2.90 -3.21 0.53", "In 8 (5 O) 2.65 147 182 179 191 0.78", "Ga 42 (4 O) 2.69 12.5 12.0 11.8 12.4 0.69", "O 93 (InGa2) 2.77 6.06 6.00 5.66 6.21 0.12", "O 85 (InGaZn) 2.87 4.94 5.23 4.92 5.43 0.17", "In 16 (6 O) 2.91 225 163 161 171 0.22", "Ga 31 (4 O) 3.21 10.3 11.8 11.8 12.3 0.52", "O 153 (In2Ga, was In2GaZn) 3.25 2.74 4.67 4.26 4.87 0.73", "O 160 (InGa2Zn, was InGaZn) 3.26 4.48 -3.66 -3.53 -3.87 0.68", "O 147 (InGaZn) 3.36 3.50 5.20 4.84 5.41 0.18", "O 105 (In3) 3.60 5.25 5.23 4.72 5.55 0.58", "Ga 44 (4 O) 3.60 19.1 17.3 17.3 18.1 0.62", "O 74 (In2Ga) 3.68 4.74 4.71 4.32 4.94 0.83", "O 165 (InZn2) 3.78 1.54 4.64 4.29 4.90 0.55", "O 151 (InGa2) 3.81 5.38 5.45 5.14 5.65 0.86", "O 104 (In2Ga) 3.83 4.17 4.83 4.45 5.06 0.28"]}, "run_times": ["r²SCAN ground state, with core levels and field gradients, in VASP, 2 runs (168 to 169 atoms): 777 to 793 s each on 16 vCPUs (AMD EPYC).", "LAK ground state, with core levels and field gradients, in VASP (169 atoms): 891 s on 16 vCPUs (Intel Xeon).", "HSE06 ground state, with core levels and field gradients, in VASP (169 atoms): 3,990 s on 16 vCPUs (Intel Xeon)."]}